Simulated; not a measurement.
{"series": "Loss of X from Mn(CO)5X as a radical, in the gas", "what_changes": "the ligand X", "about": "These values are gathered from the members' own records, and the series may have further members that aren't given here. A pair of members is compared in the methods that have both. The methods disagree on it if two put it in opposite orders, each by more than any stated margin, and it's otherwise too close to tell if one is within that margin. Signs are counted likewise. A percentage is null where the mean size is within the margin. Agreement between methods doesn't show that they're right.", "quantities": [{"quantity": "the reaction's enthalpy at 298 K, in kJ/mol", "methods_and_checks": ["Single points, in Gaussian bases, on PBE0-D3(BJ) structures, with shared vibrational and spin–orbit terms. CCSD(T) is in a triple-zeta basis, with MP2's correction to quadruple zeta. A member may never have been made. The check that follows covers only the members that are marked as within it. On 30 measured transition metals' bond enthalpies (nearly all to F, Cl or methyl, and none of them to Zr or Hf), ωB97M-V is off by a mean of 18 kJ/mol (4.8%), and passes the marks that were set beforehand."], "members": [{"member": "MnH(CO)5 (X = H)", "note": "CCSD(T) is unsure for Mn(CO)5, whose T1 diagnostic is 0.041.", "ωB97M-V": 285.1, "PBE0-D3(BJ)": 264.6, "r²SCAN-D4": 271.5, "ωB97M(2)": 290.1, "CCSD(T)": 293.8}, {"member": "MnEt(CO)5 (X = Et)", "note": "It's within the check. CCSD(T) is unsure for Mn(CO)5, whose T1 diagnostic is 0.041.", "ωB97M-V": 180.6, "PBE0-D3(BJ)": 160.7, "r²SCAN-D4": 156.4, "ωB97M(2)": 198.8, "CCSD(T)": 196.6}, {"member": "Mn(CF3)(CO)5 (X = CF3, trifluoromethyl)", "note": "It's within the check. CCSD(T) is unsure for Mn(CO)5, whose T1 diagnostic is 0.041.", "ωB97M-V": 258.2, "PBE0-D3(BJ)": 212.0, "r²SCAN-D4": 214.9, "ωB97M(2)": 251.1, "CCSD(T)": 258.1}, {"member": "Mn(SiH3)(CO)5 (X = SiH3, silyl)", "note": "CCSD(T) is unsure for Mn(CO)5, whose T1 diagnostic is 0.041.", "ωB97M-V": 264.3, "PBE0-D3(BJ)": 247.6, "r²SCAN-D4": 241.8, "ωB97M(2)": 288.6, "CCSD(T)": 270.3}, {"member": "MnCl(CO)5 (X = Cl)", "note": "It's within the check. CCSD(T) is unsure for Mn(CO)5, whose T1 diagnostic is 0.041.", "ωB97M-V": 327.9, "PBE0-D3(BJ)": 298.1, "r²SCAN-D4": 298.0, "ωB97M(2)": 303.4, "CCSD(T)": 316.1}, {"member": "MnBr(CO)5 (X = Br)", "note": "It's within the check. CCSD(T) is unsure for Mn(CO)5, whose T1 diagnostic is 0.041.", "ωB97M-V": 273.1, "PBE0-D3(BJ)": 256.2, "r²SCAN-D4": 255.6, "ωB97M(2)": 266.0, "CCSD(T)": 277.9}, {"member": "MnI(CO)5 (X = I)", "note": "It's within the check. CCSD(T) is unsure for Mn(CO)5, whose T1 diagnostic is 0.041.", "ωB97M-V": 221.5, "PBE0-D3(BJ)": 211.4, "r²SCAN-D4": 205.4, "ωB97M(2)": 226.6, "CCSD(T)": 233.0}], "agreement": {"margin": 4.0, "all methods": {"on_each_member's_sign": {"agree": 7, "disagree": 0}, "on_each_pair's_order": {"agree": 18, "disagree": 1, "too_close_to_tell": 2}}, "PBE0-D3(BJ) against ωB97M-V": {"on_each_member's_sign": {"agree": 7, "disagree": 0}, "on_each_pair's_order": {"agree": 20, "disagree": 0, "too_close_to_tell": 1}, "mean_difference": -22.9, "mean_absolute_difference_as_percent_of_the_mean_size": 8.8, "mean_absolute_difference_in_changes_between_members_as_percent_of_their_mean_size": 23.6}, "r²SCAN-D4 against ωB97M-V": {"on_each_member's_sign": {"agree": 7, "disagree": 0}, "on_each_pair's_order": {"agree": 21, "disagree": 0}, "mean_difference": -23.9, "mean_absolute_difference_as_percent_of_the_mean_size": 9.2, "mean_absolute_difference_in_changes_between_members_as_percent_of_their_mean_size": 21.1}, "ωB97M(2) against ωB97M-V": {"on_each_member's_sign": {"agree": 7, "disagree": 0}, "on_each_pair's_order": {"agree": 19, "disagree": 1, "too_close_to_tell": 1}, "mean_difference": 1.99, "mean_absolute_difference_as_percent_of_the_mean_size": 5.0, "mean_absolute_difference_in_changes_between_members_as_percent_of_their_mean_size": 35.8}, "CCSD(T) against ωB97M-V": {"on_each_member's_sign": {"agree": 7, "disagree": 0}, "on_each_pair's_order": {"agree": 21, "disagree": 0}, "mean_difference": 5.01, "mean_absolute_difference_as_percent_of_the_mean_size": 3.3, "mean_absolute_difference_in_changes_between_members_as_percent_of_their_mean_size": 18.9}}}, {"quantity": "the length of the bond that breaks, in Å", "methods_and_checks": ["Relaxed in PBE0-D3(BJ), in the DFT code. On 33 measured gas-phase bond lengths, PBE0-D3(BJ) is off by a mean of 0.009 Å (0.5%), and passes the marks that were set beforehand."], "members": [{"member": "MnH(CO)5 (X = H)", "PBE0-D3(BJ)": 1.561}, {"member": "MnEt(CO)5 (X = Et)", "PBE0-D3(BJ)": 2.191}, {"member": "Mn(CF3)(CO)5 (X = CF3, trifluoromethyl)", "PBE0-D3(BJ)": 2.085}, {"member": "Mn(SiH3)(CO)5 (X = SiH3, silyl)", "PBE0-D3(BJ)": 2.423}, {"member": "MnCl(CO)5 (X = Cl)", "PBE0-D3(BJ)": 2.352}, {"member": "MnBr(CO)5 (X = Br)", "PBE0-D3(BJ)": 2.494}, {"member": "MnI(CO)5 (X = I)", "PBE0-D3(BJ)": 2.684}]}]}